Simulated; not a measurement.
{"formula": "ZnS", "space_group": "P3m1", "property": "Seebeck coefficient against doping and temperature", "of": {"carriers": "holes"}, "method": {"name": "Boltzmann equation at a constant relaxation time, on HSE06's bands with spin–orbit coupling, as our own script fitted them to its levels and r²SCAN's", "program": "The DFT code and BoltzTraP2 26.3.1", "known_error": "In our only tests with gaps over 1 eV in r²SCAN, on three oxides and TiCoSb, whose gaps reach 2.2 eV, it fell short of all 14 measured coefficients, typically by a third. Our checks add no k-points between the lines that a note describes, so a value can occasionally be off by several times what they show, above all where many bands cross near an edge, as in a supercell."}, "notes": ["Each mass is that of one parabolic band with as many holes and the same conductivity or Seebeck coefficient.", "The values without an axis are for grains of all orientations side by side.", "While one sign of carrier conducts, the coefficient depends on how the relaxation time changes with energy, and not on its length. The second set of values has scattering in proportion to the density of states, which in doped crystals missed measurements by more, nearly always falling short, and sometimes had the wrong sign.", "The highest power factor is sought among the dopings of 10¹⁷ to 10²¹ per cm³ that give the coefficient the carriers' own sign, and leave the Fermi level within 0.5 eV of the gap.", "Doping only moves the Fermi level in the static crystal's bands, which is crude at 10²¹ per cm³. Phonon drag and polarons are left out, and whether the crystal can be so doped or so heated isn't calculated.", "The remaining notes are on the crystal's structure and ground state.", "The gap in r²SCAN is typically 20 to 30% too narrow, by our tests."], "structure": {"cell": {"a": 3.81, "c": 43.599}, "sites": [["Zn", "1a", 0, 0, 0], ["Zn", "1a", 0, 0, 0.1429], ["Zn", "1a", 0, 0, 0.2859], ["Zn", "1a", 0, 0, 0.5001], ["Zn", "1a", 0, 0, 0.7143], ["Zn", "1b", "1/3", "2/3", 0.2144], ["Zn", "1b", "1/3", "2/3", 0.4286], ["Zn", "1b", "1/3", "2/3", 0.5716], ["Zn", "1b", "1/3", "2/3", 0.7857], ["Zn", "1b", "1/3", "2/3", 0.9287], ["Zn", "1c", "2/3", "1/3", 0.0715], ["Zn", "1c", "2/3", "1/3", 0.3573], ["Zn", "1c", "2/3", "1/3", 0.643], ["Zn", "1c", "2/3", "1/3", 0.8572], ["S", "1a", 0, 0, 0.0894], ["S", "1a", 0, 0, 0.2324], ["S", "1a", 0, 0, 0.4465], ["S", "1a", 0, 0, 0.6608], ["S", "1a", 0, 0, 0.9465], ["S", "1b", "1/3", "2/3", 0.1608], ["S", "1b", "1/3", "2/3", 0.3751], ["S", "1b", "1/3", "2/3", 0.5181], ["S", "1b", "1/3", "2/3", 0.7322], ["S", "1b", "1/3", "2/3", 0.8751], ["S", "1c", "2/3", "1/3", 0.0179], ["S", "1c", "2/3", "1/3", 0.3037], ["S", "1c", "2/3", "1/3", 0.5894], ["S", "1c", "2/3", "1/3", 0.8036]], "relaxed_in": "r²SCAN", "starting_structure": "a calculated one from the Materials Project"}, "values": {"net_doping_per_cm3": [1e+18, 1e+19, 1e+20, 1e+21], "seebeck_coefficient_microvolt_per_K": {"300 K": [542, 346, 172, 61], "600 K": [658, 460, 269, 110], "900 K": [720, 521, 326, 150]}, "seebeck_coefficient_with_scattering_by_density_of_states_microvolt_per_K": {"300 K": [465, 271, 105, 40], "600 K": [581, 384, 200, null], "900 K": [649, 452, 260, null]}, "seebeck_coefficient_by_axis_microvolt_per_K": {"a": {"300 K": [546, 350, 177, 63], "600 K": [664, 466, 275, 114], "900 K": [726, 528, 332, 155]}, "c": {"300 K": [null, null, null, null], "600 K": [null, null, null, null], "900 K": [null, null, null, null]}}, "conductivity_over_relaxation_time_1e18_per_ohm_m_s": {"300 K": [0.022, 0.22, 2.1, null], "600 K": [null, null, null, null], "900 K": [null, null, null, null]}, "conductivity_over_relaxation_time_by_axis_1e18_per_ohm_m_s": {"a": {"300 K": [0.026, 0.25, 2.4, 23], "600 K": [0.024, 0.24, 2.3, 23], "900 K": [0.023, 0.23, 2.3, 22]}, "c": {"300 K": [null, null, null, null], "600 K": [null, null, null, null], "900 K": [null, null, null, null]}}, "fermi_level_below_the_valence_band_top_eV": {"300 K": [-0.09, -0.03, 0.04, 0.2], "600 K": [-0.25, -0.13, -0.01, 0.19], "900 K": [-0.44, -0.26, -0.07, 0.16]}, "conductivity_mass_in_electron_masses": {"300 K": [1.3, 1.3, 1.4, null], "600 K": [null, null, null, null], "900 K": [null, null, null, null]}, "seebeck_mass_in_electron_masses": {"300 K": [1.5, 1.5, 1.6, 2.1], "600 K": [1.8, 1.8, 1.8, 2.0], "900 K": [1.9, 1.9, 1.9, 2.0]}, "highest_power_factor_over_relaxation_time_1e10_W_per_m_K2_s": {"300 K": null, "600 K": null, "900 K": null}, "doping_at_that_power_factor_per_cm3": {"300 K": null, "600 K": null, "900 K": null}, "seebeck_coefficient_at_that_power_factor_microvolt_per_K": {"300 K": null, "600 K": null, "900 K": null}, "with_a_coefficient_of_at_least_100_microvolt_per_K": {"highest_power_factor_over_relaxation_time_1e10_W_per_m_K2_s": {"300 K": null}, "doping_at_that_power_factor_per_cm3": {"300 K": null}, "seebeck_coefficient_at_that_power_factor_microvolt_per_K": {"300 K": null}}, "gap_of_these_bands_eV": 3.37}, "ground_state": {"method": "r²SCAN", "program": "dft", "energy_above_hull_meV_per_atom": 0, "magnetic_order": "none"}, "notes_on_the_results": {"notes": ["The bands are r²SCAN's, corrected by a fit to HSE06's own levels at 35 k-points. Near the edges the fit misses a point that is left out of it by about 2 meV, on average.", "The bands have a gap of 3.37 eV, against a gap of 2.70 eV in r²SCAN with spin–orbit coupling.", "The sums count the calculated bands' states within 1.2 eV of the band edges, with BoltzTraP2's limit on the Fermi function's argument (fd._FD_XMAX) set to 60. For the second set, our script finds the mean squared velocity at each energy in bins of 0.005 meV, on up to eight randomly shifted k-meshes.", "BoltzTraP2 interpolated the bands from 228 k-points that symmetry leaves distinct, and misses further points near the edges by about 2 meV. The crystal's lattice planes lie up to 43.6 Å apart, so each k-point near a band edge was put on a line of 16 across the zone, at right angles to those planes. As a check, the sums were repeated with lines of half as many, and with a Fourier series that is smoother from one line to the next, each time with other random shifts. That changes the given tables of Seebeck coefficients and conductivities by 5% or less, with a coefficient's size taken as at least 86 μV/K and at most 500. Any that it changes by over 5%, or doesn't give, is null, as is an axis's coefficient wherever its conductivity is. So is any mass or power factor that rests on one, or itself changes by over 10%, or whose best doping isn't settled."]}, "run_times": {"this_property": ["r²SCAN+SOC single point with band energies, 5 runs (28 atoms, 36 k-points): from 37 s (bands at 5 k-points) to 2.2 min (bands at 14 k-points) on 16 vCPUs, summing to 5.5 min.", "Gaussian-process model of a hybrid's correction to the bands, 3 runs: 1 s each on 4 vCPUs (AMD EPYC), summing to 3 s.", "HSE06+SOC single point with band energies, 5 runs (28 atoms, 25 k-points, bands at 6 k-points, light settings): 24 to 31 min each on 16 vCPUs (Intel Xeon), summing to 2.2 h.", "r²SCAN+SOC single point with band energies, 4 runs (28 atoms, 36 k-points, bands at 47 k-points): 1.7 to 5.5 min each on 16 vCPUs (Intel Xeon), summing to 14 min.", "BoltzTraP2, band interpolation and Boltzmann transport, 3 runs (28 atoms, 80 bands): from 2.0 min (120 irreducible k-points) to 9.2 min (228 irreducible k-points) on 4 vCPUs (AMD EPYC), summing to 18 min.", "Together these used 42 vCPU-hours."]}}